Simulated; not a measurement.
{"formula": "Ti2Zn5Sn", "space_group": "Pbam", "property": "relaxed structure and formation energy", "method": {"name": "r²SCAN", "program": "dft", "known_error": "On alloys and other crystals with few anions or none in our tests, it missed measured formation enthalpies by 0.05 eV per atom and volumes by 1.5% on average. Its competing phases and elements may have used any of our builds. Put on one zero, their energies agreed within 0.13 meV per atom in nine of ten, but about one magnetic run in fifty ended in another state."}, "notes": ["A learned potential took the relaxation's first steps, and DFT finished it. No distortion of lower symmetry was looked for, except any that an order of spins or orbitals brings, so the crystal may be unstable against one.", "The values with spin–orbit coupling rest on a further run, with no atom moved. All the others leave it out.", "The hull is built from a list of measured and predicted phases of these elements, in the same method. Most of those were relaxed by a learned potential and then loosely by DFT, which in a few left the potential's cell as it was.", "In our tests the cohesive energies of 22 transition metals missed by 0.4 eV per atom on average, and a compound carries its elements' errors in proportion.", "The states at the Fermi level are averaged over about 0.1 eV.", "A label such as Zn1 counts that element's sites, in the structure's order.", "The formation energy is relative to ω-Ti (lower in r²SCAN than its usual form), hcp Zn and grey Sn.", "Our list of phases has no other structure of this formula, so none was compared.", "r²SCAN puts grey tin, the reference for Sn, about 0.1 eV per atom too far below white tin, the metal (against the real difference in Mehl et al., arXiv:2010.07168). So a metal's formation energy can be about 0.1 eV too high for each Sn atom, as our fit to measured intermetallics also finds, with a wide scatter. That changes its energy above the hull only where elemental Sn is a competing phase."], "values": {"formation_energy_eV_per_atom": -0.253, "energy_above_hull_meV_per_atom": 0, "cohesive_energy_eV_per_atom": 2.75, "band_gap_eV": 0.0, "states_at_fermi_level_per_eV_per_atom": 0.41, "unenhanced_sommerfeld_coefficient_mJ_per_K2_per_mol_of_atoms": 0.96, "density_g_per_cm3": 7.22, "volume_Å3_per_atom": 15.56, "magnetic_order": "none", "formation_energy_with_spin_orbit_eV_per_atom": -0.253, "band_gap_with_spin_orbit_eV": 0.0, "states_at_fermi_level_with_spin_orbit_per_eV_per_atom": 0.41, "dimensions_of_bonding": 3, "is_polar": false, "nearest_neighbours_Å": {"Zn–Zn": 2.67, "Ti–Zn": 2.72, "Ti–Sn": 2.78}, "neighbours": {"Ti": "10 Zn at 2.72 to 2.90 Å and 2 Sn at 2.78 Å [cuboctahedron]", "Zn1": "6 Zn (2 at 2.72 and 4 at 2.79 Å), 4 Ti at 2.81 Å and 2 Sn at 2.82 Å [cuboctahedron]", "Zn2": "6 Zn (2 at 2.67, 2 at 2.79 and 2 at 2.83 Å), 4 Ti (1 at 2.72, 1 at 2.74 and 2 at 2.90 Å) and 2 Sn at 2.90 Å [cuboctahedron]", "Zn3": "7 Zn at 2.67 to 2.83 Å, 4 Ti (2 at 2.76 and 2 at 2.85 Å) and 1 Sn at 2.89 Å [cuboctahedron]", "Sn": "4 Ti at 2.78 Å and 8 Zn (2 at 2.82, 2 at 2.89 and 4 at 2.90 Å) [cuboctahedron]"}, "shortest_distances_of_other_pairs_Å": {"Ti–Ti": 3.93, "Sn–Sn": 3.93}, "lowest_mixture_of_other_formulas": [{"formula": "TiZn2", "space_group": "P6_3/mmc", "share_of_atoms": 0.685, "formation_energy_eV_per_atom": -0.29, "structure_is_from": "the Materials Project"}, {"formula": "Ti5Zn39", "space_group": "C2/m", "share_of_atoms": 0.19, "formation_energy_eV_per_atom": -0.119, "structure_is_by_analogy": true}, {"formula": "Sn", "share_of_atoms": 0.125}], "energy_above_that_mixture_meV_per_atom": -31}, "structure": {"cell": {"a": 5.635, "b": 11.229, "c": 3.934}, "sites": [["Ti", "4g", 0.2457, 0.3756, 0], ["Zn", "2b", 0, 0, 0.5], ["Zn", "4g", 0.231, 0.1335, 0], ["Zn", "4h", 0.0047, 0.7576, 0.5], ["Sn", "2d", 0, 0.5, 0.5]], "relaxed_in": "r²SCAN", "before_relaxation": {"source": "a guess, made by putting other elements into another crystal's structure, and relaxing or resizing it with learned potentials", "space_group": "Pbam", "cell": {"a": 5.649, "b": 11.25, "c": 3.936}, "sites": [["Ti", "4g", 0.2479, 0.3752, 0], ["Zn", "2b", 0, 0, 0.5], ["Zn", "4g", 0.2313, 0.134, 0], ["Zn", "4h", 0.0027, 0.7579, 0.5], ["Sn", "2d", 0, 0.5, 0.5]]}}, "notes_on_the_results": {"notes": ["The relaxed crystal is itself among the listed phases, one built by analogy with a form of Ti₂Zn₅Ge.", "No lower state came from starting with parallel or opposed spins."]}, "run_times": {"relaxation_and_ground_state": ["The learned potential PET-MAD, first guess at the structure, which DFT may not use (16 atoms): 10 s on 4 vCPUs (AMD EPYC).", "r²SCAN single point, 3 runs (16 atoms): from 15 s (140 k-points, light settings) to 26 s (32 k-points, spin-polarised) on 4 vCPUs (AMD EPYC), summing to 58 s.", "r²SCAN single point, 9 runs: from 9 s (16 atoms, 140 k-points, spin-polarised, light settings) to 19 s (32 atoms, 80 k-points, spin-polarised, light settings) on 16 vCPUs, summing to 2.1 min.", "r²SCAN relaxation, 2 runs (16 atoms): 16 s (160 k-points, 5 steps) and 21 s (378 k-points, 4 steps) on 16 vCPUs (AMD EPYC).", "r²SCAN single point with band energies (16 atoms, 180 k-points, bands at 179 k-points): 17 s on 16 vCPUs (AMD EPYC).", "r²SCAN single point with density of states (16 atoms, 72 k-points, 576-point k-mesh for the density of states): 12 s on 16 vCPUs (AMD EPYC).", "r²SCAN+SOC single point with density of states (16 atoms, 72 k-points, 576-point k-mesh for the density of states): 41 s on 16 vCPUs (AMD EPYC).", "Together these used 67 vCPU-minutes."]}}